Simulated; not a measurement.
{"formula": "Zr5AlPb3", "space_group": "P6_3/mcm", "property": "surface energy and work function", "of": {"face": "(1 0 -1 1)", "termination": "half a plane of Zr2Al, with Pb at 0.59 Å beneath it as cut"}, "method": {"name": "r²SCAN on a slab", "program": "dft", "known_error": "In our r²SCAN tests, work functions were 0.2 eV too low on average and up to 0.7 (37 faces of 16 crystals), and five elements' mean surface energies within 21% of measurement; compounds' are untested."}, "notes": ["The surface stress is rough: in our test on one face of a metal, it went from 0.8 to 1.9 N/m with the mesh and the thickness.", "The cut leaves half of one plane on each side, and a face that ends in a whole plane can have very different values.", "The cut breaks 18.7 Zr–Pb (3.02 to 3.16 Å), 16.4 Zr–Zr (2.97 to 3.79 Å), 5.9 Zr–Al (2.78 Å), 3.5 Pb–Pb (3.59 Å) and 1.2 Al–Al (2.97 Å) bonds per nm², for the two new faces together.", "The slab is bare and stoichiometric. A learned potential (PET-OMat) chose its cut and starting positions, from which r²SCAN relaxed it. A reconstruction may have been missed, and no other thickness was tried.", "The values leave out spin–orbit coupling."], "values": {"surface_energy_J_per_m2": 1.6, "work_function_eV": 3.79, "tensile_surface_stress_averaged_over_directions_N_per_m": 1.8, "outer_atoms_move_out_from_slab_middle_A": {"Zr": -0.38, "Al": -0.03}}, "structure": {"cell": {"a": 8.824, "c": 5.945}, "sites": [["Zr", "4d", "1/3", "2/3", 0], ["Zr", "6g", 0.2664, 0, 0.25], ["Al", "2b", 0, 0, 0], ["Pb", "6g", 0.6137, 0, 0.25]], "relaxed_in": "r²SCAN", "starting_structure": "a calculated one from the Materials Project", "slab": {"atoms": 108, "thickness_A": 14.1, "surface_cell": {"a": 10.64, "b": 16.4, "gamma": 78.3}}}, "ground_state": {"method": "r²SCAN", "program": "dft", "energy_above_hull_meV_per_atom": 0, "magnetic_order": "none"}, "notes_on_the_results": {"notes": ["Another cut of this face gives 1.6 J/m², as the mean of its two sides.", "Another cut of this face gives 1.61 J/m², as the mean of its two sides."]}, "run_times": {"this_property": ["The learned potential PET-OMat, first guess at the structure, which DFT may not use (18 atoms): 10 s on 4 vCPUs (Intel Xeon).", "The learned potential PET-OMat, screening and relaxations of candidate slabs, 4 runs: from 54 s (at most 112 atoms, 1 face) to 2.3 min (at most 112 atoms, 11 faces) on 16 vCPUs (Intel Xeon), summing to 5.5 min.", "r²SCAN relaxation in a fixed cell (36 atoms, 35 k-points, cell with vacuum, 5 steps): 1.8 min on 4 vCPUs (AMD EPYC 9R45).", "r²SCAN relaxation in a fixed cell, 6 runs (cell with vacuum): from 33 s (36 atoms, 25 k-points, 6 steps) to 14 min (108 atoms, 12 k-points, 8 steps) on 16 vCPUs, summing to 34 min.", "r²SCAN single point, 2 runs: 3.4 min (18 atoms, 630 k-points) and 3.6 min (36 atoms, 70 k-points, cell with vacuum) on 4 vCPUs (Intel Xeon 6975P-C).", "r²SCAN single point, 10 runs: from 12 s (18 atoms, 539 k-points) to 5.3 min (108 atoms, 24 k-points, cell with vacuum) on 16 vCPUs (AMD EPYC), summing to 19 min.", "Together these used 16 vCPU-hours.", "These runs were for 7 cuts of its faces together."]}}